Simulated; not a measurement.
{"formula": "Cs3Rb2KI6", "space_group": "C2/m", "property": "band gap", "method": {"name": "HSE06, without phonons or spin–orbit coupling, but for the values that name the coupling", "program": "dft"}, "notes": ["The change that spin–orbit coupling makes to the gap is from HSE06 made self-consistent with it."], "values": {"band_gap_eV": 4.93, "gap_type": "direct", "valence_top_at": "Γ", "conduction_bottom_at": "Γ", "least_direct_gap_eV": 4.93, "band_gap_with_spin_orbit_eV": 4.6, "least_direct_gap_with_spin_orbit_eV": 4.6}, "structure": {"cell": {"a": 22.972, "b": 5.241, "c": 10.556, "beta": 103.82}, "sites": [["Cs", "2a", 0, 0, 0], ["Cs", "4i", 0.3319, 0, 0.6651], ["Rb", "4i", 0.3346, 0, 0.1678], ["K", "2c", 0, 0, 0.5], ["I", "4i", 0.1597, 0, 0.5898], ["I", "4i", 0.1704, 0, 0.0754], ["I", "4i", 0.498, 0, 0.2667]], "relaxed_in": "r²SCAN+rVV10", "starting_structure": "a calculated one from the Alexandria database"}, "ground_state": {"method": "r²SCAN+rVV10", "program": "dft", "energy_above_hull_meV_per_atom": 25, "band_gap_eV": 4.41, "band_gap_with_spin_orbit_eV": 4.11, "magnetic_order": "none"}, "notes_on_the_results": {"on_the_method": {"known_error": "In our tests on ten ionic halides to which it gave 4 to 6 eV, HSE06 was 1.1 to 2.6 eV narrower than the measured band gap."}}, "run_times": {"this_property": ["HSE06 single point with band energies (12 atoms, 10 k-points, bands at 5 k-points): 26 s on 16 vCPUs (Intel Xeon).", "HSE06 single point (12 atoms, 10 k-points): 15 s on 16 vCPUs (Intel Xeon).", "HSE06+SOC single point (12 atoms, 10 k-points): 2.2 min on 16 vCPUs (Intel Xeon).", "Together these used 46 vCPU-minutes."]}}